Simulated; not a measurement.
{"series": "on several surfaces: Pt(MeCp)Me₃ binds at X–H and loses Me as CH₄", "what_changes": "the surface", "about": "These values are gathered from the members' own records, and the series may have further members that aren't given here. A pair of members is compared in the methods that have both. The methods disagree on it if two put it in opposite orders, each by more than any stated margin, and it's otherwise too close to tell if one is within that margin. Signs are counted likewise. A percentage is null where the mean size is within the margin. Agreement between methods doesn't show that they're right.", "quantities": [{"quantity": "the barrier from the lowest earlier minimum on the surface to the saddle, in eV", "methods_and_checks": [{"for": ["hydroxylated α-Al₂O₃(0001), with 15.3 bridging OH per nm²"], "about": "Plane-wave PAW DFT on slabs in VASP 6.6.1, with no zero-point terms. A learned potential proposed the structures, r²SCAN+rVV10 converged them, and any other method is a single point on those. This sort of step missed our check against measurements. Against 4 measured apparent activation energies, of silanes with silica's OH and of water with Al–CH₃, with zero-point terms added, r²SCAN+rVV10 was off by 0.27 eV on average (31% of their mean size), and too low in 2. On the same structures the error was 0.26 eV (30%) in HSE06-D3(BJ), 0.28 eV (33%) in rev-vdW-DF2, 0.48 eV (56%) in RPBE. Of 5 differences over 0.3 eV between those cases, r²SCAN+rVV10 had the right sign in 3, and was off by 0.45 eV (55%) on average. One reference was measured in supercritical CO₂, and one is our slope through two measured rates. No barrier of a metal precursor, or on a nitride, was checked. As a rough test of energies, one molecule's ligand exchanges in r²SCAN+rVV10 released this share of a whole cycle's measured heat, which includes the film's condensation: 72% for Al₂O₃. These checks, and any counts of repeated searches, are from calculations in our DFT code, another code. On our DFT code's structures for 81 cases, VASP's barriers and energies differed from that code's by a mean 0.016 eV in r²SCAN+rVV10 (1.4% of their mean size), by 0.009 eV or less in HSE06-D3(BJ) and RPBE (under 1%), and by 0.031 eV in rev-vdW-DF2 (3%). In the 38 quickest of 64 cases that were repeated whole, r²SCAN+rVV10's values differed by a median 0.013 eV (1%). But three of those searches ended with another path or site, and had values up to fourfold, or 1.5 eV, apart. RPBE has no dispersion term, so can put a state that dispersion binds, as it does a large adsorbed molecule, far too high. The methods' agreement is therefore also counted without it."}, {"for": ["β-Si₃N₄(0001) with 6.0 NH₂ and 6.0 NH per nm²"], "about": "Plane-wave PAW DFT on slabs in VASP 6.6.1, with no zero-point terms. A learned potential proposed the structures, r²SCAN+rVV10 converged them, and any other method is a single point on those. This sort of step missed our check against measurements. Against 4 measured apparent activation energies, of silanes with silica's OH and of water with Al–CH₃, with zero-point terms added, r²SCAN+rVV10 was off by 0.27 eV on average (31% of their mean size), and too low in 2. On the same structures the error was 0.26 eV (30%) in HSE06-D3(BJ), 0.28 eV (33%) in rev-vdW-DF2, 0.48 eV (56%) in RPBE. Of 5 differences over 0.3 eV between those cases, r²SCAN+rVV10 had the right sign in 3, and was off by 0.45 eV (55%) on average. One reference was measured in supercritical CO₂, and one is our slope through two measured rates. No barrier of a metal precursor, or on a nitride, was checked. As a rough test of energies, one molecule's ligand exchanges in r²SCAN+rVV10 released this share of a whole cycle's measured heat, which includes the film's condensation: 72% for Al₂O₃. These checks, and any counts of repeated searches, are from calculations in our DFT code, another code. On our DFT code's structures for 81 cases, VASP's barriers and energies differed from that code's by a mean 0.016 eV in r²SCAN+rVV10 (1.4% of their mean size), by 0.009 eV or less in HSE06-D3(BJ) and RPBE (under 1%), and by 0.031 eV in rev-vdW-DF2 (3%). In the 38 quickest of 64 cases that were repeated whole, r²SCAN+rVV10's values differed by a median 0.013 eV (1%). But three of those searches ended with another path or site, and had values up to fourfold, or 1.5 eV, apart. RPBE has no dispersion term, so can put a state that dispersion binds, as it does a large adsorbed molecule, far too high. The methods' agreement is therefore also counted without it. A value “on a cluster” is a hybrid's on the slab, corrected to the named method on a cluster that is cut from it, and so isn't independent of that hybrid's."}], "members": [{"member": "hydroxylated α-Al₂O₃(0001), with 15.3 bridging OH per nm²", "r²SCAN+rVV10": 2.18, "HSE06-D3(BJ)": 2.27, "rev-vdW-DF2": 2.11, "RPBE": 2.94}, {"member": "β-Si₃N₄(0001) with 6.0 NH₂ and 6.0 NH per nm²", "r²SCAN+rVV10": 2.06, "HSE06-D3(BJ)": 2.13, "rev-vdW-DF2": 2.04, "RPBE": 2.48, "ωB97M-V on a cluster": 2.42}], "agreement": {"margin": 0.03, "all methods but RPBE and ωB97M-V on a cluster": {"on_each_member's_sign": {"agree": 2, "disagree": 0}, "on_each_pair's_order": {"agree": 1, "disagree": 0}}, "all methods": {"on_each_member's_sign": {"agree": 2, "disagree": 0}, "on_each_pair's_order": {"agree": 1, "disagree": 0}}, "HSE06-D3(BJ) against r²SCAN+rVV10": {"on_each_member's_sign": {"agree": 2, "disagree": 0}, "on_each_pair's_order": {"agree": 1, "disagree": 0}, "mean_difference": 0.08, "mean_absolute_difference_as_percent_of_the_mean_size": 3.8, "mean_absolute_difference_in_changes_between_members_as_percent_of_their_mean_size": 16.7}, "rev-vdW-DF2 against r²SCAN+rVV10": {"on_each_member's_sign": {"agree": 2, "disagree": 0}, "on_each_pair's_order": {"agree": 1, "disagree": 0}, "mean_difference": -0.045, "mean_absolute_difference_as_percent_of_the_mean_size": 2.1, "mean_absolute_difference_in_changes_between_members_as_percent_of_their_mean_size": 41.7}, "RPBE against r²SCAN+rVV10": {"on_each_member's_sign": {"agree": 2, "disagree": 0}, "on_each_pair's_order": {"agree": 1, "disagree": 0}, "mean_difference": 0.59, "mean_absolute_difference_as_percent_of_the_mean_size": 27.8, "mean_absolute_difference_in_changes_between_members_as_percent_of_their_mean_size": 283.3}}}, {"quantity": "the largest rise on the whole way from the reactants to the products, any desorption included, in eV", "methods_and_checks": [{"for": ["hydroxylated α-Al₂O₃(0001), with 15.3 bridging OH per nm²"], "about": "Plane-wave PAW DFT on slabs in VASP 6.6.1, with no zero-point terms. A learned potential proposed the structures, r²SCAN+rVV10 converged them, and any other method is a single point on those. This sort of step missed our check against measurements. Against 4 measured apparent activation energies, of silanes with silica's OH and of water with Al–CH₃, with zero-point terms added, r²SCAN+rVV10 was off by 0.27 eV on average (31% of their mean size), and too low in 2. On the same structures the error was 0.26 eV (30%) in HSE06-D3(BJ), 0.28 eV (33%) in rev-vdW-DF2, 0.48 eV (56%) in RPBE. Of 5 differences over 0.3 eV between those cases, r²SCAN+rVV10 had the right sign in 3, and was off by 0.45 eV (55%) on average. One reference was measured in supercritical CO₂, and one is our slope through two measured rates. No barrier of a metal precursor, or on a nitride, was checked. As a rough test of energies, one molecule's ligand exchanges in r²SCAN+rVV10 released this share of a whole cycle's measured heat, which includes the film's condensation: 72% for Al₂O₃. These checks, and any counts of repeated searches, are from calculations in our DFT code, another code. On our DFT code's structures for 81 cases, VASP's barriers and energies differed from that code's by a mean 0.016 eV in r²SCAN+rVV10 (1.4% of their mean size), by 0.009 eV or less in HSE06-D3(BJ) and RPBE (under 1%), and by 0.031 eV in rev-vdW-DF2 (3%). In the 38 quickest of 64 cases that were repeated whole, r²SCAN+rVV10's values differed by a median 0.013 eV (1%). But three of those searches ended with another path or site, and had values up to fourfold, or 1.5 eV, apart. RPBE has no dispersion term, so can put a state that dispersion binds, as it does a large adsorbed molecule, far too high. The methods' agreement is therefore also counted without it."}, {"for": ["β-Si₃N₄(0001) with 6.0 NH₂ and 6.0 NH per nm²"], "about": "Plane-wave PAW DFT on slabs in VASP 6.6.1, with no zero-point terms. A learned potential proposed the structures, r²SCAN+rVV10 converged them, and any other method is a single point on those. This sort of step missed our check against measurements. Against 4 measured apparent activation energies, of silanes with silica's OH and of water with Al–CH₃, with zero-point terms added, r²SCAN+rVV10 was off by 0.27 eV on average (31% of their mean size), and too low in 2. On the same structures the error was 0.26 eV (30%) in HSE06-D3(BJ), 0.28 eV (33%) in rev-vdW-DF2, 0.48 eV (56%) in RPBE. Of 5 differences over 0.3 eV between those cases, r²SCAN+rVV10 had the right sign in 3, and was off by 0.45 eV (55%) on average. One reference was measured in supercritical CO₂, and one is our slope through two measured rates. No barrier of a metal precursor, or on a nitride, was checked. As a rough test of energies, one molecule's ligand exchanges in r²SCAN+rVV10 released this share of a whole cycle's measured heat, which includes the film's condensation: 72% for Al₂O₃. These checks, and any counts of repeated searches, are from calculations in our DFT code, another code. On our DFT code's structures for 81 cases, VASP's barriers and energies differed from that code's by a mean 0.016 eV in r²SCAN+rVV10 (1.4% of their mean size), by 0.009 eV or less in HSE06-D3(BJ) and RPBE (under 1%), and by 0.031 eV in rev-vdW-DF2 (3%). In the 38 quickest of 64 cases that were repeated whole, r²SCAN+rVV10's values differed by a median 0.013 eV (1%). But three of those searches ended with another path or site, and had values up to fourfold, or 1.5 eV, apart. RPBE has no dispersion term, so can put a state that dispersion binds, as it does a large adsorbed molecule, far too high. The methods' agreement is therefore also counted without it. A value “on a cluster” is a hybrid's on the slab, corrected to the named method on a cluster that is cut from it, and so isn't independent of that hybrid's."}], "members": [{"member": "hydroxylated α-Al₂O₃(0001), with 15.3 bridging OH per nm²", "r²SCAN+rVV10": 2.18, "HSE06-D3(BJ)": 2.27, "rev-vdW-DF2": 2.11, "RPBE": 3.22}, {"member": "β-Si₃N₄(0001) with 6.0 NH₂ and 6.0 NH per nm²", "r²SCAN+rVV10": 2.06, "HSE06-D3(BJ)": 2.13, "rev-vdW-DF2": 2.04, "RPBE": 2.84, "ωB97M-V on a cluster": 2.42}], "agreement": {"margin": 0.03, "all methods but RPBE and ωB97M-V on a cluster": {"on_each_member's_sign": {"agree": 2, "disagree": 0}, "on_each_pair's_order": {"agree": 1, "disagree": 0}}, "all methods": {"on_each_member's_sign": {"agree": 2, "disagree": 0}, "on_each_pair's_order": {"agree": 1, "disagree": 0}}, "HSE06-D3(BJ) against r²SCAN+rVV10": {"on_each_member's_sign": {"agree": 2, "disagree": 0}, "on_each_pair's_order": {"agree": 1, "disagree": 0}, "mean_difference": 0.08, "mean_absolute_difference_as_percent_of_the_mean_size": 3.8, "mean_absolute_difference_in_changes_between_members_as_percent_of_their_mean_size": 16.7}, "rev-vdW-DF2 against r²SCAN+rVV10": {"on_each_member's_sign": {"agree": 2, "disagree": 0}, "on_each_pair's_order": {"agree": 1, "disagree": 0}, "mean_difference": -0.045, "mean_absolute_difference_as_percent_of_the_mean_size": 2.1, "mean_absolute_difference_in_changes_between_members_as_percent_of_their_mean_size": 41.7}, "RPBE against r²SCAN+rVV10": {"on_each_member's_sign": {"agree": 2, "disagree": 0}, "on_each_pair's_order": {"agree": 1, "disagree": 0}, "mean_difference": 0.91, "mean_absolute_difference_as_percent_of_the_mean_size": 42.9, "mean_absolute_difference_in_changes_between_members_as_percent_of_their_mean_size": 216.7}}}, {"quantity": "the saddle's energy from the gas, in eV", "methods_and_checks": [{"for": ["hydroxylated α-Al₂O₃(0001), with 15.3 bridging OH per nm²"], "about": "Plane-wave PAW DFT on slabs in VASP 6.6.1, with no zero-point terms. A learned potential proposed the structures, r²SCAN+rVV10 converged them, and any other method is a single point on those. This sort of step missed our check against measurements. Against 4 measured apparent activation energies, of silanes with silica's OH and of water with Al–CH₃, with zero-point terms added, r²SCAN+rVV10 was off by 0.27 eV on average (31% of their mean size), and too low in 2. On the same structures the error was 0.26 eV (30%) in HSE06-D3(BJ), 0.28 eV (33%) in rev-vdW-DF2, 0.48 eV (56%) in RPBE. Of 5 differences over 0.3 eV between those cases, r²SCAN+rVV10 had the right sign in 3, and was off by 0.45 eV (55%) on average. One reference was measured in supercritical CO₂, and one is our slope through two measured rates. No barrier of a metal precursor, or on a nitride, was checked. As a rough test of energies, one molecule's ligand exchanges in r²SCAN+rVV10 released this share of a whole cycle's measured heat, which includes the film's condensation: 72% for Al₂O₃. These checks, and any counts of repeated searches, are from calculations in our DFT code, another code. On our DFT code's structures for 81 cases, VASP's barriers and energies differed from that code's by a mean 0.016 eV in r²SCAN+rVV10 (1.4% of their mean size), by 0.009 eV or less in HSE06-D3(BJ) and RPBE (under 1%), and by 0.031 eV in rev-vdW-DF2 (3%). In the 38 quickest of 64 cases that were repeated whole, r²SCAN+rVV10's values differed by a median 0.013 eV (1%). But three of those searches ended with another path or site, and had values up to fourfold, or 1.5 eV, apart. RPBE has no dispersion term, so can put a state that dispersion binds, as it does a large adsorbed molecule, far too high. The methods' agreement is therefore also counted without it."}, {"for": ["β-Si₃N₄(0001) with 6.0 NH₂ and 6.0 NH per nm²"], "about": "Plane-wave PAW DFT on slabs in VASP 6.6.1, with no zero-point terms. A learned potential proposed the structures, r²SCAN+rVV10 converged them, and any other method is a single point on those. This sort of step missed our check against measurements. Against 4 measured apparent activation energies, of silanes with silica's OH and of water with Al–CH₃, with zero-point terms added, r²SCAN+rVV10 was off by 0.27 eV on average (31% of their mean size), and too low in 2. On the same structures the error was 0.26 eV (30%) in HSE06-D3(BJ), 0.28 eV (33%) in rev-vdW-DF2, 0.48 eV (56%) in RPBE. Of 5 differences over 0.3 eV between those cases, r²SCAN+rVV10 had the right sign in 3, and was off by 0.45 eV (55%) on average. One reference was measured in supercritical CO₂, and one is our slope through two measured rates. No barrier of a metal precursor, or on a nitride, was checked. As a rough test of energies, one molecule's ligand exchanges in r²SCAN+rVV10 released this share of a whole cycle's measured heat, which includes the film's condensation: 72% for Al₂O₃. These checks, and any counts of repeated searches, are from calculations in our DFT code, another code. On our DFT code's structures for 81 cases, VASP's barriers and energies differed from that code's by a mean 0.016 eV in r²SCAN+rVV10 (1.4% of their mean size), by 0.009 eV or less in HSE06-D3(BJ) and RPBE (under 1%), and by 0.031 eV in rev-vdW-DF2 (3%). In the 38 quickest of 64 cases that were repeated whole, r²SCAN+rVV10's values differed by a median 0.013 eV (1%). But three of those searches ended with another path or site, and had values up to fourfold, or 1.5 eV, apart. RPBE has no dispersion term, so can put a state that dispersion binds, as it does a large adsorbed molecule, far too high. The methods' agreement is therefore also counted without it. A value “on a cluster” is a hybrid's on the slab, corrected to the named method on a cluster that is cut from it, and so isn't independent of that hybrid's."}], "members": [{"member": "hydroxylated α-Al₂O₃(0001), with 15.3 bridging OH per nm²", "r²SCAN+rVV10": 1.4, "HSE06-D3(BJ)": 1.37, "rev-vdW-DF2": 1.43, "RPBE": 3.22}, {"member": "β-Si₃N₄(0001) with 6.0 NH₂ and 6.0 NH per nm²", "r²SCAN+rVV10": 1.4, "HSE06-D3(BJ)": 1.43, "rev-vdW-DF2": 1.48, "RPBE": 2.84, "ωB97M-V on a cluster": 1.73}], "agreement": {"margin": 0.03, "all methods but RPBE and ωB97M-V on a cluster": {"on_each_member's_sign": {"agree": 2, "disagree": 0}, "on_each_pair's_order": {"agree": 0, "disagree": 0, "too_close_to_tell": 1}}, "all methods": {"on_each_member's_sign": {"agree": 2, "disagree": 0}, "on_each_pair's_order": {"agree": 0, "disagree": 1}}, "HSE06-D3(BJ) against r²SCAN+rVV10": {"on_each_member's_sign": {"agree": 2, "disagree": 0}, "on_each_pair's_order": {"agree": 0, "disagree": 0, "too_close_to_tell": 1}, "mean_difference": 0.0, "mean_absolute_difference_as_percent_of_the_mean_size": 2.1, "mean_absolute_difference_in_changes_between_members_as_percent_of_their_mean_size": null}, "rev-vdW-DF2 against r²SCAN+rVV10": {"on_each_member's_sign": {"agree": 2, "disagree": 0}, "on_each_pair's_order": {"agree": 0, "disagree": 0, "too_close_to_tell": 1}, "mean_difference": 0.055, "mean_absolute_difference_as_percent_of_the_mean_size": 3.9, "mean_absolute_difference_in_changes_between_members_as_percent_of_their_mean_size": null}, "RPBE against r²SCAN+rVV10": {"on_each_member's_sign": {"agree": 2, "disagree": 0}, "on_each_pair's_order": {"agree": 0, "disagree": 0, "too_close_to_tell": 1}, "mean_difference": 1.63, "mean_absolute_difference_as_percent_of_the_mean_size": 116.4, "mean_absolute_difference_in_changes_between_members_as_percent_of_their_mean_size": null}}}, {"quantity": "the adsorption energy, in eV", "methods_and_checks": [{"for": ["hydroxylated α-Al₂O₃(0001), with 15.3 bridging OH per nm²"], "about": "Plane-wave PAW DFT on slabs in VASP 6.6.1, with no zero-point terms. A learned potential proposed the structures, r²SCAN+rVV10 converged them, and any other method is a single point on those. This sort of step missed our check against measurements. Against 4 measured apparent activation energies, of silanes with silica's OH and of water with Al–CH₃, with zero-point terms added, r²SCAN+rVV10 was off by 0.27 eV on average (31% of their mean size), and too low in 2. On the same structures the error was 0.26 eV (30%) in HSE06-D3(BJ), 0.28 eV (33%) in rev-vdW-DF2, 0.48 eV (56%) in RPBE. Of 5 differences over 0.3 eV between those cases, r²SCAN+rVV10 had the right sign in 3, and was off by 0.45 eV (55%) on average. One reference was measured in supercritical CO₂, and one is our slope through two measured rates. No barrier of a metal precursor, or on a nitride, was checked. As a rough test of energies, one molecule's ligand exchanges in r²SCAN+rVV10 released this share of a whole cycle's measured heat, which includes the film's condensation: 72% for Al₂O₃. These checks, and any counts of repeated searches, are from calculations in our DFT code, another code. On our DFT code's structures for 81 cases, VASP's barriers and energies differed from that code's by a mean 0.016 eV in r²SCAN+rVV10 (1.4% of their mean size), by 0.009 eV or less in HSE06-D3(BJ) and RPBE (under 1%), and by 0.031 eV in rev-vdW-DF2 (3%). In the 38 quickest of 64 cases that were repeated whole, r²SCAN+rVV10's values differed by a median 0.013 eV (1%). But three of those searches ended with another path or site, and had values up to fourfold, or 1.5 eV, apart. RPBE has no dispersion term, so can put a state that dispersion binds, as it does a large adsorbed molecule, far too high. The methods' agreement is therefore also counted without it."}, {"for": ["β-Si₃N₄(0001) with 6.0 NH₂ and 6.0 NH per nm²"], "about": "Plane-wave PAW DFT on slabs in VASP 6.6.1, with no zero-point terms. A learned potential proposed the structures, r²SCAN+rVV10 converged them, and any other method is a single point on those. This sort of step missed our check against measurements. Against 4 measured apparent activation energies, of silanes with silica's OH and of water with Al–CH₃, with zero-point terms added, r²SCAN+rVV10 was off by 0.27 eV on average (31% of their mean size), and too low in 2. On the same structures the error was 0.26 eV (30%) in HSE06-D3(BJ), 0.28 eV (33%) in rev-vdW-DF2, 0.48 eV (56%) in RPBE. Of 5 differences over 0.3 eV between those cases, r²SCAN+rVV10 had the right sign in 3, and was off by 0.45 eV (55%) on average. One reference was measured in supercritical CO₂, and one is our slope through two measured rates. No barrier of a metal precursor, or on a nitride, was checked. As a rough test of energies, one molecule's ligand exchanges in r²SCAN+rVV10 released this share of a whole cycle's measured heat, which includes the film's condensation: 72% for Al₂O₃. These checks, and any counts of repeated searches, are from calculations in our DFT code, another code. On our DFT code's structures for 81 cases, VASP's barriers and energies differed from that code's by a mean 0.016 eV in r²SCAN+rVV10 (1.4% of their mean size), by 0.009 eV or less in HSE06-D3(BJ) and RPBE (under 1%), and by 0.031 eV in rev-vdW-DF2 (3%). In the 38 quickest of 64 cases that were repeated whole, r²SCAN+rVV10's values differed by a median 0.013 eV (1%). But three of those searches ended with another path or site, and had values up to fourfold, or 1.5 eV, apart. RPBE has no dispersion term, so can put a state that dispersion binds, as it does a large adsorbed molecule, far too high. The methods' agreement is therefore also counted without it. A value “on a cluster” is a hybrid's on the slab, corrected to the named method on a cluster that is cut from it, and so isn't independent of that hybrid's."}], "members": [{"member": "hydroxylated α-Al₂O₃(0001), with 15.3 bridging OH per nm²", "r²SCAN+rVV10": -0.78, "HSE06-D3(BJ)": -0.89, "rev-vdW-DF2": -0.68, "RPBE": 0.28}, {"member": "β-Si₃N₄(0001) with 6.0 NH₂ and 6.0 NH per nm²", "r²SCAN+rVV10": -0.66, "HSE06-D3(BJ)": -0.71, "rev-vdW-DF2": -0.56, "RPBE": 0.36, "ωB97M-V on a cluster": -0.69}], "agreement": {"margin": 0.03, "all methods but RPBE and ωB97M-V on a cluster": {"on_each_member's_sign": {"agree": 2, "disagree": 0}, "on_each_pair's_order": {"agree": 1, "disagree": 0}}, "all methods": {"on_each_member's_sign": {"agree": 0, "disagree": 2}, "on_each_pair's_order": {"agree": 1, "disagree": 0}}, "HSE06-D3(BJ) against r²SCAN+rVV10": {"on_each_member's_sign": {"agree": 2, "disagree": 0}, "on_each_pair's_order": {"agree": 1, "disagree": 0}, "mean_difference": -0.08, "mean_absolute_difference_as_percent_of_the_mean_size": 11.1, "mean_absolute_difference_in_changes_between_members_as_percent_of_their_mean_size": 50.0}, "rev-vdW-DF2 against r²SCAN+rVV10": {"on_each_member's_sign": {"agree": 2, "disagree": 0}, "on_each_pair's_order": {"agree": 1, "disagree": 0}, "mean_difference": 0.1, "mean_absolute_difference_as_percent_of_the_mean_size": 13.9, "mean_absolute_difference_in_changes_between_members_as_percent_of_their_mean_size": 0.0}, "RPBE against r²SCAN+rVV10": {"on_each_member's_sign": {"agree": 0, "disagree": 2}, "on_each_pair's_order": {"agree": 1, "disagree": 0}, "mean_difference": 1.04, "mean_absolute_difference_as_percent_of_the_mean_size": 144.4, "mean_absolute_difference_in_changes_between_members_as_percent_of_their_mean_size": 33.3}}}, {"quantity": "the reaction energy, in eV", "methods_and_checks": [{"for": ["hydroxylated α-Al₂O₃(0001), with 15.3 bridging OH per nm²"], "about": "Plane-wave PAW DFT on slabs in VASP 6.6.1, with no zero-point terms. A learned potential proposed the structures, r²SCAN+rVV10 converged them, and any other method is a single point on those. This sort of step missed our check against measurements. Against 4 measured apparent activation energies, of silanes with silica's OH and of water with Al–CH₃, with zero-point terms added, r²SCAN+rVV10 was off by 0.27 eV on average (31% of their mean size), and too low in 2. On the same structures the error was 0.26 eV (30%) in HSE06-D3(BJ), 0.28 eV (33%) in rev-vdW-DF2, 0.48 eV (56%) in RPBE. Of 5 differences over 0.3 eV between those cases, r²SCAN+rVV10 had the right sign in 3, and was off by 0.45 eV (55%) on average. One reference was measured in supercritical CO₂, and one is our slope through two measured rates. No barrier of a metal precursor, or on a nitride, was checked. As a rough test of energies, one molecule's ligand exchanges in r²SCAN+rVV10 released this share of a whole cycle's measured heat, which includes the film's condensation: 72% for Al₂O₃. These checks, and any counts of repeated searches, are from calculations in our DFT code, another code. On our DFT code's structures for 81 cases, VASP's barriers and energies differed from that code's by a mean 0.016 eV in r²SCAN+rVV10 (1.4% of their mean size), by 0.009 eV or less in HSE06-D3(BJ) and RPBE (under 1%), and by 0.031 eV in rev-vdW-DF2 (3%). In the 38 quickest of 64 cases that were repeated whole, r²SCAN+rVV10's values differed by a median 0.013 eV (1%). But three of those searches ended with another path or site, and had values up to fourfold, or 1.5 eV, apart. RPBE has no dispersion term, so can put a state that dispersion binds, as it does a large adsorbed molecule, far too high. The methods' agreement is therefore also counted without it."}, {"for": ["β-Si₃N₄(0001) with 6.0 NH₂ and 6.0 NH per nm²"], "about": "Plane-wave PAW DFT on slabs in VASP 6.6.1, with no zero-point terms. A learned potential proposed the structures, r²SCAN+rVV10 converged them, and any other method is a single point on those. This sort of step missed our check against measurements. Against 4 measured apparent activation energies, of silanes with silica's OH and of water with Al–CH₃, with zero-point terms added, r²SCAN+rVV10 was off by 0.27 eV on average (31% of their mean size), and too low in 2. On the same structures the error was 0.26 eV (30%) in HSE06-D3(BJ), 0.28 eV (33%) in rev-vdW-DF2, 0.48 eV (56%) in RPBE. Of 5 differences over 0.3 eV between those cases, r²SCAN+rVV10 had the right sign in 3, and was off by 0.45 eV (55%) on average. One reference was measured in supercritical CO₂, and one is our slope through two measured rates. No barrier of a metal precursor, or on a nitride, was checked. As a rough test of energies, one molecule's ligand exchanges in r²SCAN+rVV10 released this share of a whole cycle's measured heat, which includes the film's condensation: 72% for Al₂O₃. These checks, and any counts of repeated searches, are from calculations in our DFT code, another code. On our DFT code's structures for 81 cases, VASP's barriers and energies differed from that code's by a mean 0.016 eV in r²SCAN+rVV10 (1.4% of their mean size), by 0.009 eV or less in HSE06-D3(BJ) and RPBE (under 1%), and by 0.031 eV in rev-vdW-DF2 (3%). In the 38 quickest of 64 cases that were repeated whole, r²SCAN+rVV10's values differed by a median 0.013 eV (1%). But three of those searches ended with another path or site, and had values up to fourfold, or 1.5 eV, apart. RPBE has no dispersion term, so can put a state that dispersion binds, as it does a large adsorbed molecule, far too high. The methods' agreement is therefore also counted without it. A value “on a cluster” is a hybrid's on the slab, corrected to the named method on a cluster that is cut from it, and so isn't independent of that hybrid's."}], "members": [{"member": "hydroxylated α-Al₂O₃(0001), with 15.3 bridging OH per nm²", "r²SCAN+rVV10": -0.94, "HSE06-D3(BJ)": -1.03, "rev-vdW-DF2": -0.81, "RPBE": 0.66}, {"member": "β-Si₃N₄(0001) with 6.0 NH₂ and 6.0 NH per nm²", "r²SCAN+rVV10": -0.01, "HSE06-D3(BJ)": -0.1, "rev-vdW-DF2": 0.06, "RPBE": 1.1}], "agreement": {"margin": 0.03, "all methods but RPBE": {"on_each_member's_sign": {"agree": 1, "disagree": 1}, "on_each_pair's_order": {"agree": 1, "disagree": 0}}, "all methods": {"on_each_member's_sign": {"agree": 0, "disagree": 2}, "on_each_pair's_order": {"agree": 1, "disagree": 0}}, "HSE06-D3(BJ) against r²SCAN+rVV10": {"on_each_member's_sign": {"agree": 1, "disagree": 0, "too_close_to_tell": 1}, "on_each_pair's_order": {"agree": 1, "disagree": 0}, "mean_difference": -0.09, "mean_absolute_difference_as_percent_of_the_mean_size": 18.9, "mean_absolute_difference_in_changes_between_members_as_percent_of_their_mean_size": 0.0}, "rev-vdW-DF2 against r²SCAN+rVV10": {"on_each_member's_sign": {"agree": 1, "disagree": 0, "too_close_to_tell": 1}, "on_each_pair's_order": {"agree": 1, "disagree": 0}, "mean_difference": 0.1, "mean_absolute_difference_as_percent_of_the_mean_size": 21.1, "mean_absolute_difference_in_changes_between_members_as_percent_of_their_mean_size": 6.5}, "RPBE against r²SCAN+rVV10": {"on_each_member's_sign": {"agree": 0, "disagree": 1, "too_close_to_tell": 1}, "on_each_pair's_order": {"agree": 1, "disagree": 0}, "mean_difference": 1.35, "mean_absolute_difference_as_percent_of_the_mean_size": 285.3, "mean_absolute_difference_in_changes_between_members_as_percent_of_their_mean_size": 52.7}}}]}